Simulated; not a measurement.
{"formula": "FeCuAl2", "space_group": "P4/mmm", "property": "magnetic ordering temperature, exchange couplings and magnons", "method": {"name": "r²SCAN linear response, with a classical Monte Carlo", "program": "The DFT code and UppASD 6.0.2"}, "notes": ["The spins are turned slightly, with all the electrons free to relax, and the energy is mapped on E = −Σ J e·e over pairs of unit vectors, so a positive J favours parallel spins.", "The Curie–Weiss temperature is much rougher than an ordering temperature, and can have the wrong sign where couplings compete.", "A coupling's neighbours are the number of such pairs that an atom of its first site has, on average.", "The remaining notes are on the crystal's structure and ground state.", "r²SCAN can give a metal moments that are too large, or that the real one lacks, and can choose the wrong order."], "caution": "Some of these results are doubtful; see the notes after them.", "values": {"neel_temperature_K": 637, "mean_field_temperature_K": 1020, "curie_weiss_temperature_K": -1270, "model_keeps_the_order": true, "magnon_bandwidth_meV": 539, "fastest_magnon_speed_km_per_s": 170, "slowest_magnon_speed_km_per_s": 140, "mean_spins_with_what_they_induce_μB": {"Fe": 1.02}, "chief_couplings": [{"pair": "Fe–Fe", "distance_Å": 2.94, "neighbours": 4, "spins": "opposed", "J_meV": -68.1}, {"pair": "Fe–Fe", "distance_Å": 4.15, "neighbours": 4, "spins": "parallel", "J_meV": -8.1}, {"pair": "Fe–Fe", "distance_Å": 5.74, "neighbours": 2, "spins": "parallel", "J_meV": 9.9}, {"pair": "Fe–Fe", "distance_Å": 5.87, "neighbours": 4, "spins": "parallel", "J_meV": -6.7}, {"pair": "Fe–Fe", "distance_Å": 6.45, "neighbours": 8, "spins": "opposed", "J_meV": -1.3}, {"pair": "Fe–Fe", "distance_Å": 6.57, "neighbours": 8, "spins": "opposed", "J_meV": -1.6}]}, "structure": {"cell": {"a": 2.937, "c": 5.739}, "sites": [["Fe", "1a", 0, 0, 0], ["Cu", "1b", 0, 0, 0.5], ["Al", "2h", 0.5, 0.5, 0.2339]], "relaxed_in": "r²SCAN", "starting_structure": "a calculated one from the Alexandria database"}, "ground_state": {"method": "r²SCAN", "program": "dft", "energy_above_hull_meV_per_atom": 0, "magnetic_order": "antiferromagnetic"}, "notes_on_the_results": {"notes": ["The state that began with all its spins parallel has moments of quite other sizes, and lies 88 meV per spin above this order in r²SCAN, which is far less than in the model. So its spins don't follow the model, and none of these values can be relied on.", "In this calculation it is a metal.", "All of one atom's couplings add up to: Fe +264 meV. In such a sum each counts as positive where it favours this order. The model fades them out between 12 and 24 Å, and each sum is of the faded ones, though the chief couplings are given whole. In the model, parallel spins lie 296 meV per spin above this order, with the structure held.", "In the model this order is stable against every small turn, so no spiral, canting or other order lies lower.", "Moments this small change their size as they turn, which the model leaves out, so the temperatures may be wrong by a factor of two or more.", "The magnons are from linear spin-wave theory without anisotropy. The higher magnons would be broadened by the electrons' spin flips. The model holds these small moments at a fixed size, so its magnons may be far off.", "The response is on a k-mesh of 864 points, with a smearing of 0.1 eV.", "A metal's distant couplings converge slowly. In our test on 142 metals of up to 16 atoms, by the force theorem, a k-mesh 1.5 times as fine, with the couplings faded out by 36 Å, changed the mean-field temperature by a median 1%. It changed those stiffnesses and magnon speeds that we would give as values by a median 3%, and one in ten by over 14%, and it reversed the order's stability against small turns in 9 of the metals."]}, "run_times": {"this_property": ["r²SCAN single point (8 atoms, 150 k-points, spin-polarised, light settings): 6 s on 4 vCPUs (AMD EPYC).", "r²SCAN single point with exchange couplings (8 atoms, 864 k-points, spin-polarised): 4.9 min on 4 vCPUs (Intel Xeon).", "UppASD, classical Heisenberg Monte Carlo temperature scan with the model's ground state and spin waves (2 spins and 1,164 couplings per cell, supercells of some thousands of spins): 4.8 min on 4 vCPUs (AMD EPYC).", "Together these used 39 vCPU-minutes."]}}